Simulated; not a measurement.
{"formula": "La3NiAu3", "space_group": "Imm2", "property": "plasma frequency and Fermi velocity", "method": {"name": "r²SCAN", "program": "The DFT code and BoltzTraP2 26.3.1", "known_error": "In our tests on 28 metals, its plasma frequencies missed the measured ones by 13% in the median and were mostly too high, most of all in the magnets Fe and FeSn, at 1.7 and 2.6 times the measured."}, "notes": ["BoltzTraP2 interpolated the bands from 214 irreducible k-points. The sums over the Fermi surface are at 300 K, without spin–orbit coupling. The plasma frequency is Drude's, unscreened. All electrons are taken to have one mean free path λ, which isn't calculated. Correlations that make electrons heavier are left out."], "values": {"plasma_frequency_eV": 3.48, "rms_fermi_velocity_1e5_m_per_s": 4.15, "resistivity_times_mean_free_path_1e-16_ohm_m2": 18.2, "lowest_plasma_frequency_eV": 2.89, "highest_plasma_frequency_eV": 3.89, "resistivity_times_mean_free_path_along_best_axis_1e-16_ohm_m2": 15.0, "resistivity_times_mean_free_path_along_worst_axis_1e-16_ohm_m2": 21.1}, "structure": {"cell": {"a": 4.011, "b": 4.642, "c": 19.095}, "sites": [["La", "2a", 0, 0, 0], ["La", "2a", 0, 0, 0.3573], ["La", "2b", 0, 0.5, 0.1711], ["Ni", "2b", 0, 0.5, 0.6013], ["Au", "2a", 0, 0, 0.5333], ["Au", "2a", 0, 0, 0.8277], ["Au", "2b", 0, 0.5, 0.7324]], "relaxed_in": "r²SCAN", "starting_structure": "a calculated one from the Alexandria database"}, "ground_state": {"method": "r²SCAN", "program": "dft", "energy_above_hull_meV_per_atom": 33, "magnetic_order": "none"}, "notes_on_the_results": {"notes": ["The plasma frequency is 3.89 eV along b, 3.59 along a and 2.89 along c, with a root mean square of 3.48. On their own k-mesh, these sums have 0.68 states per eV and atom at the Fermi level.", "The resistivity times λ is 15.0 × 10⁻¹⁶ Ω m² along b, 19.6 along a and 21.1 along c, with a harmonic mean of 18.2."]}, "run_times": {"this_property": ["r²SCAN single point with band energies (7 atoms, 240 k-points, bands at 82 k-points): 30 s on 4 vCPUs (AMD EPYC).", "r²SCAN single point with band energies, 2 runs (7 atoms, 240 k-points): 20 s (bands at 214 k-points) and 27 s (bands at 320 k-points) on 16 vCPUs (AMD EPYC).", "BoltzTraP2, band interpolation and Boltzmann transport, 2 runs (7 atoms, 6 bands): 5 s (82 irreducible k-points) and 6 s (214 irreducible k-points) on 4 vCPUs (AMD EPYC).", "Together these used 15 vCPU-minutes."]}}